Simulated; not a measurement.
{"formula": "Rb2YUTe4", "space_group": "P2/m", "property": "magnetic ordering temperature, exchange couplings and magnons", "method": {"name": "r²SCAN+rVV10 fit to collinear orders' energies, with a classical Monte Carlo", "program": "The DFT code and UppASD 6.0.2", "known_error": "Our tests had too few crystals with such spins to give its error."}, "notes": ["The couplings are from the energies of collinear orders, with the relaxed crystal held. 16 runs were made, in cells of up to 32 atoms. The k-meshes have 18 to 48 points.", "The Curie–Weiss temperature is much rougher than an ordering temperature, and can have the wrong sign where couplings compete.", "With the same couplings, quantum spins S would have mean-field and Curie–Weiss temperatures (S + 1)/S times as large as these classical ones.", "The remaining notes are on the crystal's structure and ground state.", "A partly filled 5f shell has several states in r²SCAN, and a calculation can end in one that is up to 0.1 eV per atom above the lowest, with another gap and another ranking of the magnetic orders.", "The ground state's moments on uranium are the spins alone, without the orbital moments that spin–orbit coupling brings. The real moments on uranium, and their order, may be quite different, or they may vanish.", "The ground state's two gaps alone don't show whether spin–orbit coupling has inverted the bands.", "With spin–orbit coupling a gap in r²SCAN+rVV10 is usually too narrow, unless the bands are inverted, so it needn't be nearer the real one than the gap without.", "r²SCAN+rVV10 can choose the wrong magnetic order, or give one to a crystal that really has none."], "caution": "Some of these results are doubtful; see the notes after them.", "values": {"neel_temperature_K": null}, "structure": {"cell": {"a": 7.903, "b": 4.557, "c": 8.835, "beta": 107.29}, "sites": [["Rb", "1a", 0, 0, 0], ["Rb", "1e", 0.5, 0.5, 0], ["Y", "1f", 0, 0.5, 0.5], ["U", "1g", 0.5, 0, 0.5], ["Te", "2m", 0.2281, 0, 0.7033], ["Te", "2n", 0.2577, 0.5, 0.2936]], "relaxed_in": "r²SCAN+rVV10", "starting_structure": "a calculated one from the Alexandria database"}, "ground_state": {"method": "r²SCAN+rVV10", "program": "dft", "energy_above_hull_meV_per_atom": 3, "magnetic_order": "antiferromagnetic"}, "notes_on_the_results": {"notes": ["The fit is too poor for any of the figures below to be given as a value. Such a misfit comes from couplings of more than two spins, from orbitals that are filled differently in different orders, or from longer couplings than could be fitted.", "They are fitted to E = −Σ J e·e over pairs of unit vectors, so a positive J favours parallel spins. There are 5 couplings, out to 9.1 Å, which take in those of longer bonds. Of the couplings, 2 are too small to tell from none, and taken as none. The fit misses the energies by 1.0 meV per spin, where those energies span 16 meV per spin. The spins are U 3.0 μB, by the orders' net moments. Spin–orbit coupling is left out, and the functional describes the f moments of U badly, so what follows may be far from the truth.", "The chief couplings in meV, each with the first atom's number of such neighbours and how their spins lie: U–U −1.98 (2 at 7.90 Å, opposed), +5.09 (2 at 9.12 Å, parallel), −1.02 (4 at 9.12 Å, opposed).", "All of one atom's couplings add up to: U +18.2 meV. In such a sum each counts as positive where it favours this order. In the model, parallel spins lie 8.0 meV per spin above this order, with the structure held.", "In the model this order is stable against every small turn, so no spiral, canting or other order lies lower.", "In a classical Monte Carlo (UppASD) it orders at 42 K, against 70 K in mean field. In one direction its order has next to no stiffness, since its layers or chains are hardly coupled or since couplings cancel, and a lone layer or chain of such spins never quite orders. So the Monte Carlo's figure is only an estimate: the temperature at which the order spreads across the finite sample that was simulated, or across one of its layers. Whether and where the real crystal orders would depend on its anisotropy and on quantum fluctuations, which are left out. The Curie–Weiss temperature is +8.3 K for these classical spins.", "Magnons, by UppASD's linear spin-wave theory without anisotropy: their band is 19 meV wide, and long waves travel at 8.8 km/s in the fastest direction. The long waves' speed in the slowest direction couldn't be settled. But the long waves depend too much on distant couplings for that to be given as a value.", "The remaining notes are on the crystal's structure and ground state.", "In r²SCAN+rVV10, a gap as narrow as this crystal's is often half the real one, or less."]}, "run_times": {"this_property": ["r²SCAN+rVV10 single point, 16 runs (spin-polarised): from 1.9 min (16 atoms, 36 k-points) to 35 min (32 atoms, 24 k-points) on 16 vCPUs (Intel Xeon), summing to 2.2 h.", "UppASD, classical Heisenberg Monte Carlo temperature scan with the model's ground state and spin waves (2 spins and 8 couplings per cell, supercells of some thousands of spins): 22 s on 16 vCPUs (AMD EPYC).", "Together these used 36 vCPU-hours."]}}